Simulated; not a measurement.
{"formula": "RbH2PO3", "space_group": "P2_1/c", "property": "point defect", "of": {"defect": "O vacancy", "site": ["O", "4e", 0.3297, 0.1291, 0.7612]}, "method": {"name": "HSE06 supercell at one k-point, with the atoms held where r²SCAN left them after a search in PBEsol, and corrected for its size", "program": "VASP 6.6.1, with our DFT code for the band gap and the permittivities, and pydefect 0.10.1 for the correction", "known_error": "Seven anion vacancies' levels were 0.5 eV from measured ones on average."}, "notes": ["Only the nearest neighbours are listed, so longer bonds may be left out.", "The remaining notes are on the crystal's structure and ground state.", "The gap in r²SCAN is typically 20 to 30% too narrow, by our tests."], "caution": "Some of these results are doubtful; see the notes after them.", "values": {"host_band_gap_eV": 8.1, "stable_charges": null, "transition_levels": [{"charges": "+2/0", "above_valence_band_eV": 3.05, "below_conduction_band_eV": 5.04}, {"charges": "0/-2", "above_valence_band_eV": null, "below_conduction_band_eV": null}]}, "structure": {"cell": {"a": 7.547, "b": 8.695, "c": 12.535, "beta": 102.59}, "sites": [["Rb", "4e", 0.0531, 0.0192, 0.2305], ["Rb", "4e", 0.3992, 0.2408, 0.4875], ["H", "4e", 0.1945, 0.5906, 0.0187], ["H", "4e", 0.2676, 0.5916, 0.5487], ["H", "4e", 0.2357, 0.1505, 0.6931], ["H", "4e", 0.3704, 0.6384, 0.2444], ["P", "4e", 0.0719, 0.715, 0.0027], ["P", "4e", 0.4738, 0.5022, 0.2529], ["O", "4e", -0.0008, 0.7368, 0.1036], ["O", "4e", 0.062, 0.1891, 0.604], ["O", "4e", 0.1943, 0.6436, 0.4815], ["O", "4e", 0.3297, 0.1291, 0.7612], ["O", "4e", 0.395, 0.0052, 0.1374], ["O", "4e", 0.4497, 0.5149, 0.847]], "relaxed_in": "r²SCAN", "starting_structure": "a measured one from the Crystallography Open Database"}, "ground_state": {"method": "r²SCAN", "program": "our DFT code", "energy_above_hull_meV_per_atom": 4, "magnetic_order": "none"}, "notes_on_the_results": {"notes": ["Charges from +2 to −2 were calculated, in a supercell of 112 atoms whose images lie 11.5 Å apart. There, at one mean-value k-point, away from Γ, VASP relaxed 13 defect structures with PBEsol, and then, with r²SCAN, the best at each charge that the defect held. A relaxation stops, often at its first step in the second functional, once it is predicted to gain under 4 meV more in the first or 8 meV in the second, and that gain is counted. One that runs out of steps may have up to 50 meV left. The size correction (after Kumagai and Oba) uses a static permittivity of 4.7 to 5.6 by axis. Of three sites it is on the one that is lowest at a charge of +2, by 0.08 and 1.09 eV in PBEsol. Its other charges were started only there, and on another site its levels may differ. Of the six sites that O has, only three were calculated.", "VASP then ran HSE06 on five of the defect's structures and on the perfect cell, with the atoms held. Those are the states that were stable in r²SCAN or might become so, and the hybrid hasn't tested any other charge. The valence-band top is the perfect cell's highest level, moved by r²SCAN's step from its k-point to the true top, and the gap of 8.1 eV is HSE06's by our DFT code.", "The study in r²SCAN has these doubts. At a charge of −2, but for the move of the conduction-band bottom to HSE06's, electrons are bound hardly more deeply than in the perfect crystal, if at all, and may lie on the host. So that charge isn't counted. Whether a charge more negative than 0 is stable isn't known, since that turns on an energy that this method can't give. The hybrid ran only on its structures, so a level beside a charge of −2 isn't settled here either.", "As the Fermi level rises through the gap, the defect's charge seems to go from +2 to 0, then −2. (+2/0) lies 3.05 eV above the valence-band top and 5.04 eV below the conduction-band bottom. It takes more than one electron at once (negative U), and there the charge +1 lies 1.20 eV higher. (0/−2) isn't settled, and came out 6.60 eV above the valence-band top and 1.49 eV below the conduction-band bottom. It takes more than one electron at once (negative U), and there the charge −1 lies 0.29 eV higher.", "Counting from the valence-band top, the study from r²SCAN's energies, in the same gap, has (+2/0) at 2.94 eV; (0/−2) at 6.52 eV. Not all of that study's levels are settled.", "At a charge of +2, one H atom nearby moves 2.0 Å away from the site, and then has 1 O at 1.09 Å, while one other H atom moves 1.1 Å. At a charge of 0, its nearest H (at first 1.00 Å away) moves about 0.55 Å inwards. At a charge of −2, one H atom nearby moves 1.7 Å, and then has 1 P at 1.53 Å.", "HSE06 often makes so wide a gap too narrow, by a few tenths of an eV or, in the widest, by over 2 eV, so levels may lie further from one edge or both than is given, and one just inside the true gap may be missed."]}, "run_times": {"this_property": ["Our DFT code, r²SCAN single point (56 atoms, 12 k-points): 10 s on 16 vCPUs (AMD EPYC).", "Our DFT code, HSE06 single point with band energies (56 atoms, 12 k-points, bands at 2 k-points): 3.8 min on 32 vCPUs (AMD EPYC).", "Our DFT code, r²SCAN single point with band energies (56 atoms, 24 k-points, bands at 4 k-points): 12 s on 16 vCPUs (AMD EPYC).", "Our DFT code, r²SCAN DFPT Γ-point phonons, permittivity and Born charges with their ground state (56 atoms, 12 k-points, further k-points of its own for the field's response): 2.8 min on 16 vCPUs (AMD EPYC).", "pydefect, finite-size charge corrections, 18 runs: 2 to 3 s each on 4 vCPUs, summing to 45 s.", "Its runs, timed or not, include those on the perfect crystal, and the semilocal search for the defect's structures."]}}